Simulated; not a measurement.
{"formula": "SrZnAsO", "space_group": "P-3m1", "property": "refractive index and optical absorption", "method": {"name": "r²SCAN by independent particles, moved to HSE06's gap, without excitons, local fields, phonons or spin–orbit coupling", "program": "dft", "known_error": "In our tests on 54 crystals with direct gaps over 1.2 eV, it missed the refractive index measured below the gap by 3% on average, while Abbe numbers were about a quarter too high, and absorption near the edge was often only half the measured."}, "notes": ["The remaining notes are on the crystal's structure and ground state.", "The gap of an oxide of Zn, Cd, In or tetravalent Sn in r²SCAN is often half the real one."], "caution": "Some of these results are doubtful; see the notes after them.", "values": {"refractive_index_at_long_wavelengths": 2.61, "electronic_permittivity": 6.81, "refractive_index_at_589_nm": 2.93, "refractive_index_at_589_nm_by_polarisation": {"across c": 3.06, "along c": 2.65}, "birefringence_at_long_wavelengths": 0.172, "birefringence_at_589_nm": 0.409, "abbe_number": null, "onset_of_direct_absorption_at_1_per_μm_eV": 2.24, "onset_above_band_gap_eV": 1.51, "onset_of_direct_absorption_at_10_per_μm_eV": 2.47, "direct_absorption_at_589_nm_per_μm": 0.45, "efficiency_of_an_ideal_solar_cell_0.5_μm_thick_by_direct_absorption_percent": 10.2}, "structure": {"cell": {"a": 4.259, "c": 10.001}, "sites": [["Sr", "2d", "1/3", "2/3", 0.1316], ["Zn", "2d", "1/3", "2/3", 0.6728], ["As", "2c", 0, 0, 0.3779], ["O", "2d", "1/3", "2/3", 0.8837]], "relaxed_in": "r²SCAN", "starting_structure": "a calculated one from the Alexandria database"}, "ground_state": {"method": "r²SCAN", "program": "dft", "energy_above_hull_meV_per_atom": 23, "magnetic_order": "none"}, "notes_on_the_results": {"notes": ["Every transition is moved up by 0.41 eV, which makes the least direct gap 0.73 eV, as in HSE06. That is also its band gap.", "The transition across r²SCAN's least direct gap, at Γ, is forbidden or nearly so: its Kane energy 2|p|²/m is under 0.01 eV. The first transition at that point whose mean Kane energy is 1 eV or more lies 1.53 eV higher.", "Direct absorption that is under 1 per μm, but can still matter in a thick piece, begins at the least direct gap of 0.73 eV.", "Some polarisation reaches 1 per μm at 2.24 eV, and at 2.86 eV all of them do, a spread of 0.63 eV. By axis, it is first reached at 2.24 eV across c and 2.86 eV along c.", "Up to 8 eV, the mean ε₂, smoothed, has peaks of 0.26 at 0.9 eV, 15 at 4.6 eV and 8.8 at 6.3 eV.", "Light of 589 nm lies above the direct gap, so the index there is the real part of a complex one, which we haven't tested and which can change fast with the wavelength. The mean index rises by 0.1964 from 656 to 486 nm, for an Abbe number of 9.8, which doesn't count, since the crystal absorbs at or near those wavelengths.", "Sunlight (AM1.5G) offers 59.1 mA/cm² above the band gap of 0.73 eV, of which a film 500 nm thick on a mirror, with no reflection at its front, absorbs 25.9. With only the radiative loss of a perfect absorber with that gap, a film's efficiency would be 10.2%. That is as uncertain as the absorption near the edge.", "The shift exceeds the gap that it corrects, so the strength of the absorption near the edge is uncertain. Local fields, which are strong in a molecule or a molecular ion, would lower the index most along its bonds, and can halve the birefringence.", "Spin–orbit coupling, which is left out, narrows the least direct gap by 0.11 eV, and may move the onsets by as much.", "The onsets share the error of HSE06's gap. In our tests on 27 semiconductors to which it gave under 1 eV, HSE06 missed the measured gap by 0.2 eV on average."]}, "run_times": {"this_property": ["HSE06 single point with band energies (8 atoms, 144 k-points, bands at 1 k-point): 24 s on 16 vCPUs (AMD EPYC).", "r²SCAN single point with independent-particle optics, 2 runs (8 atoms, 243 k-points): 13 s (1 k-point for the optics, 21 empty bands) and 7.5 min (41 empty bands) on 4 vCPUs (AMD EPYC).", "Together these used 37 vCPU-minutes."]}}